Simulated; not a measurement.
{"formula": "In7GaP8", "space_group": "F-43m", "property": "point defect", "of": {"defect": "Sn on In's site", "site": ["In", "4a", 0, 0, 0]}, "method": {"name": "HSE06 supercell at one k-point, with the atoms held where r²SCAN+rVV10 left them after a search in PBEsol, and corrected for its size", "program": "VASP 6.6.1, with our DFT code for the band gap and the permittivities, and pydefect 0.10.1 for the correction", "known_error": "Twenty donors' levels were 0.13 eV from measured ones on average, but the eight deeper than 0.1 eV were 0.3 off and the worst 1.2."}, "notes": ["Charges from +1 to −1 were calculated, in a supercell of 64 atoms whose images lie 11.7 Å apart. There, at one mean-value k-point, away from Γ, VASP relaxed eleven defect structures with PBEsol, and then, with r²SCAN+rVV10, the best at each charge that the defect held. A relaxation stops, often at its first step in the second functional, once it is predicted to gain under 4 meV more in the first or 8 meV in the second, and that gain is counted. One that runs out of steps may have up to 50 meV left. The size correction (after Kumagai and Oba) uses a static permittivity of 12.5. Of two sites it is on the one that is lowest at a charge of +1, by 0.08 eV in PBEsol. Its other charges were started only there, and on another site its levels may differ.", "A DX centre isn't ruled out, since the search has missed that deep state of charge −1 in other such donors. Only the nearest neighbours are listed, so longer bonds may be left out.", "A shallow level's depth isn't the hybrid's own, since the model takes its mass and permittivity from the study in r²SCAN."], "caution": "Some of these results are doubtful; see the notes after them.", "values": {"host_band_gap_eV": 1.41, "stable_charges": [1, 0], "transition_levels": [{"charges": "+1/0", "above_valence_band_eV": 1.41, "below_conduction_band_eV": 0.0, "kind": "shallow donor"}]}, "structure": {"cell": {"a": 11.661}, "sites": [["In", "4a", 0, 0, 0], ["In", "24g", 0.0004, 0.25, 0.25], ["Ga", "4b", 0.5, 0.5, 0.5], ["P", "16e", 0.3804, 0.3804, 0.3804], ["P", "16e", 0.875, 0.875, 0.875]], "relaxed_in": "r²SCAN+rVV10", "starting_structure": "an ordered model of a disordered alloy, made by putting other elements into a structure from the Materials Project or the Crystallography Open Database and relaxing it with the learned potential PET-OMat"}, "ground_state": {"method": "r²SCAN+rVV10", "program": "our DFT code", "energy_above_hull_meV_per_atom": 14, "magnetic_order": "none"}, "notes_on_the_results": {"notes": ["VASP then ran HSE06 on two of the defect's structures and on the perfect cell, with the atoms held. Those are the states that were stable in r²SCAN or might become so, and the hybrid hasn't tested any other charge. The valence-band top is the perfect cell's highest level, moved by r²SCAN's step from its k-point to the true top, and the gap of 1.4 eV is HSE06's by our DFT code.", "As the Fermi level rises through the gap, the defect's charge goes from +1 to 0. (+1/0) is shallow: no deeper state of its electron was found, and a hydrogen-like model with a calculated band mass of 0.11 free-electron masses binds it by under 0.01 eV. No negative state was found to be stable in the gap.", "Counting from the valence-band top, the study from r²SCAN+rVV10's energies, in the same gap, has (+1/0) shallow, under 0.01 eV from the conduction-band bottom by a hydrogen-like model.", "At a charge of +1, it has 4 P at 2.50 Å, where In had 4 P at 2.52 Å.", "In HSE06 some of the charge is in a band at a charge of 0, so that state is left out.", "These further numbers aren't settled. A state at a charge of 0 isn't counted, since some of the charge is in a band. If it is counted, then by HSE06's own states, at +1 and 0, (+1/0) lies 0.50 eV inside the conduction band. The energy of so spread an electron depends on the cell. At its one k-point, the perfect crystal's lowest empty level lies 0.75 eV above the conduction-band bottom, and the electron gains up to 0.08 eV by exchange with itself.", "The remaining notes are on the crystal's structure and ground state.", "At its size, the gap in r²SCAN+rVV10 is typically 20 to 40% too narrow, by our tests, and can be under half the real one."]}, "run_times": {"this_property": ["Our DFT code, r²SCAN single point, 2 runs (16 atoms): 5 s (3×3×3 k-mesh) and 8 s (5×5×5 k-mesh) on 4 vCPUs (AMD EPYC).", "Our DFT code, r²SCAN single point with band energies, 3 runs (16 atoms): from 6 s (3×3×3 k-mesh, bands at 2 k-points) to 12 s (3×3×3 k-mesh, bands at 22 k-points) on 4 vCPUs (AMD EPYC), summing to 28 s.", "Our DFT code, HSE06 single point (16 atoms, 4×4×4 k-mesh): 46 s on 16 vCPUs (AMD EPYC).", "Our DFT code, r²SCAN DFPT Γ-point phonons, permittivity and Born charges with their ground state (16 atoms, 4×4×4 k-mesh, 6×6×6 k-mesh for the density and further k-points of its own for the field's response): 83 s on 16 vCPUs (AMD EPYC).", "pydefect, finite-size charge corrections, 11 runs: 2 to 3 s each on 4 vCPUs (AMD EPYC), summing to 24 s.", "Its runs, timed or not, include those on the perfect crystal, and the semilocal search for the defect's structures."]}}